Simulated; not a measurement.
{"step": "Si–H–Si → Si–Si + H on a nearby anion, in a cell of charge +1", "site": "a vacancy of O", "place": "2.3 Å into the amorphous SiO₂ from interface 1, the Si face, (0001), of 4H-SiC under nitrided SiO₂", "stack": "nitrided SiO₂ on the polar faces of 4H-SiC", "series": ["the reactions of one O vacancy (at O278, a vacancy of O) in a stack of nitrided SiO₂ on the polar faces of 4H-SiC, by the reagent", "the step Si–H–Si → Si–Si + H on a nearby anion, in a cell of charge +1, at the O vacancy of amorphous SiO₂ in a stack of nitrided SiO₂ on the polar faces of 4H-SiC, by its depth at interface 1, the Si face, (0001), of 4H-SiC under nitrided SiO₂"], "model": "The clean cell has 283 atoms and is 11.1 × 11.1 Å in the plane. It repeats 15 Å of 4H-SiC and 12 Å of amorphous SiO₂, with no vacuum. In the plane the 4H-SiC has r²SCAN's lattice constant (a = 3.078 Å). The film is one small, fully bonded network of about 2.3 g/cm³, which stands in for the glass. It has five N atoms near interface 1, but its band edges and permittivity are taken as the pure oxide's. Interface 1 has six Si–O and five Si–N bonds to the film, with one C adatom on three Si. Interface 2 has three C–Si and three C–O bonds to the film, with eight threefold N atoms in place of C. The cell is one of 48 networks that were annealed by switching bonds under a model of springs, with three H atoms on chosen sorts of site. The learned potential PET-MAD relaxed the lowest, and r²SCAN chose among eight for a low energy, a clean gap, a small field in the channel and a usual density. The cell was aged until 47 anneals and pushes with PET-MAD proposed nothing that r²SCAN put 0.01 eV lower. r²SCAN then relaxed its atoms and its period. A real interface has many local structures, and this is only one.", "method": "Plane-wave PAW DFT in our DFT code, with waves that fade out about a cutoff of 510 eV and end at 561, the one k-point (¼, ¼, ¼) and 0.01 eV of Gaussian smearing. A model of springs sketched routes for this step, with its possible partners and the sides from which they meet. A learned potential followed those, and proposed 3 routes. The meta-GGA r²SCAN took a single point at each one's top, and relaxed the ends of each, with all atoms free in a fixed lattice. It ran a climbing-image nudged elastic band of five inner images on 2 of them, and the one with about the lowest top is given, with a preference for the named bonds and for low ends. That path dipped under an end, so it was run again from the dip. The screened hybrid HSE06 then relaxed that route's ends and band again. The values in the double range-separated hybrid HISS are single points on HSE06's structures. A charge's periodic images are removed by this study's own solution of Komsa and Pasquarello's model for layered dielectrics. A band edge is the bulk's in the same functional, lined up by the potential in its layer. Every functional's start, top and end were solved with a search for lower electronic states. This is one step at one site of one model, and another mechanism can be lower. The energies have no vibrations, tunnelling or temperature.", "known_errors": "Against 10 measured activation energies of H₂'s reaction with dangling bonds and of the H's loss, with zero-point terms, HSE06 was 0.35 eV off on average (16% of their size). That missed our marks, but beat predicting no change between like cases. The others' mean misses were: HISS 0.36 eV (17%), r²SCAN 0.39 eV (18%). At the Si and Ge of a channel, its barriers counted from H₂ in the gas were on average 0.33 eV too low (21%), and its energies to free an H atom 0.48 eV too high (18%). Some of the measured barriers count from H₂ dissolved in the oxide, which could move that first error by 0.1 eV (6%) either way. Those are all in Si, SiGe, SiC or SiO₂, and no other material's, passivant's or step's energy was checked. In 162 cases drawn at random, a wider search from another seed found a top over 0.1 eV lower in r²SCAN for 11, by up to 1.05 eV (65% of its barrier). In 124 cases, VASP's r²SCAN barrier on the same structures differed by 0.01 eV on average (0.9%).", "notes": ["In HSE06 and r²SCAN the top still has the start's bonds unstretched. They change between other images, where a top of their own wasn't climbed, and could be higher.", "In r²SCAN another route's end, with the products placed otherwise, lies 0.57 eV under this one's, so the barrier from there is that much higher."], "conventions": "The reaction energy is the end's less the start's. Each is this route's own local minimum, with the reactants or the products side by side, and their lowest form can lie well under it. Atoms keep their numbers in the clean stack, but for added ones and the site's own H, which follow those, and z runs across the layers. Each near atom is given in one periodic image, so a bond may cross the cell's edge. An IAO charge is an atom's charge in our DFT code's intrinsic atomic orbitals. This thin cell's gap is wider than the bulk's, so it can hold a carrier on atoms that it would leave in a thick layer.", "bonds_in_HSE06": {"broken": ["Si205–H284", "Si211–H284"], "formed": ["N189–H284", "Si205–Si211"]}, "barrier_eV": {"HSE06": 2.81, "HISS": 3.06, "r²SCAN": 2.82}, "reverse_barrier_eV": {"HSE06": 1.43, "HISS": 1.54, "r²SCAN": 1.27}, "reaction_energy_eV": {"HSE06": 1.38, "HISS": 1.52, "r²SCAN": 1.55}, "agreement_of_the_functionals": {"spread_of_the_barrier": "0.25 eV, or 9% of HSE06's barrier", "all_give_the_reaction_energy_one_sign": true}, "paths": {"HSE06": {"distance_along_it_angstrom": [0.0, 0.41, 1.18, 1.83, 2.22, 2.65, 3.01], "uncorrected_energy_eV": [0.0, 0.09, 1.3, 2.81, 2.05, 1.45, 1.4], "lengths_angstrom": {"N185–H284": [2.6, 2.49, 2.12, 2.0, 2.02, 2.15, 2.28], "N189–H284": [2.46, 2.35, 1.91, 1.35, 1.06, 1.03, 1.04], "Si205–Si211": [2.87, 2.88, 2.9, 2.62, 2.47, 2.37, 2.37], "Si205–H284": [1.64, 1.59, 1.49, 1.66, 1.88, 2.11, 2.19], "Si211–H284": [1.57, 1.53, 1.48, 1.54, 1.71, 1.96, 1.99]}}, "r²SCAN": {"distance_along_it_angstrom": [0.0, 0.41, 0.87, 1.42, 1.86, 2.47, 2.98], "uncorrected_energy_eV": [0.0, 0.08, 0.61, 1.9, 2.82, 1.76, 1.56], "lengths_angstrom": {"N185–H284": [2.6, 2.49, 2.26, 2.05, 2.0, 2.07, 2.29], "N189–H284": [2.46, 2.36, 2.12, 1.74, 1.35, 1.03, 1.04], "Si205–Si211": [2.88, 2.89, 2.95, 2.82, 2.61, 2.39, 2.37], "Si205–H284": [1.64, 1.59, 1.51, 1.5, 1.66, 2.02, 2.2], "Si211–H284": [1.57, 1.54, 1.49, 1.48, 1.54, 1.88, 1.99]}}}, "hydrogen's_vibrations_in_r²SCAN": {"moving_atoms_with_all_others_held": ["H284"], "harmonic_modes_per_cm": {"start": [957, 1330, 2034], "top": ["1104i", 1125, 2135], "end": [929, 1428, 3007]}, "zero_point_energy_to_add_eV": {"barrier": {"H": -0.066, "D": -0.047}, "reverse_barrier": {"H": -0.131, "D": -0.092}, "reaction_energy": {"H": 0.065, "D": 0.046}}}, "rates": {"about": "Estimates as (kT/h) exp(−barrier/kT), with any zero-point term above, and with no entropy or tunnelling. They are for atoms that already lie as at that end, so the supply of a reactant isn't in them. A barrier under 0.15 eV has none, nor has a path with no top between its ends, or an end that is held or that lies over a dip. The isotope ratio is from the harmonic partition functions of the modes above. An error of 0.1 eV is a factor of 18 at 125 °C, and of 6 at 400 °C.", "forward at 125 °C": {"log10_per_second": {"HSE06": -21.8, "HISS": -25.0, "r²SCAN": -21.9}, "spread_in_decades": 3.2, "rate_over_that_with_D_for_every_moving_H": 1.8}, "forward at 400 °C": {"log10_per_second": {"HSE06": -7.4, "HISS": -9.3, "r²SCAN": -7.5}, "spread_in_decades": 1.9, "rate_over_that_with_D_for_every_moving_H": 1.6}, "reverse at 125 °C": {"log10_per_second": {"HSE06": -3.5, "HISS": -4.9, "r²SCAN": -1.5}, "spread_in_decades": 3.4, "rate_over_that_with_D_for_every_moving_H": 3.2}, "reverse at 400 °C": {"log10_per_second": {"HSE06": 3.4, "HISS": 2.6, "r²SCAN": 4.6}, "spread_in_decades": 2.0, "rate_over_that_with_D_for_every_moving_H": 2.1}}, "electrons_in_HSE06": {"gap of 4H-SiC, eV": 3.13, "start": {"iao_charges": {"H284": -0.22, "Si205": 1.56, "Si211": 1.61, "N185": -1.1}}, "top": {"iao_charges": {"H284": 0.11, "Si205": 1.31, "Si211": 1.45, "N185": -1.09}}, "end": {"iao_charges": {"H284": 0.28, "Si205": 1.23, "Si211": 1.27, "N185": -1.1}}}, "ends_in_HSE06": {"start": [{"atom": "H284", "bonds_angstrom": {"Si211": 1.567, "Si205": 1.642}, "bond_angles_degrees": [126.8]}, {"atom": "Si205", "bonds_angstrom": {"O273": 1.591, "H284": 1.642, "N186": 1.69, "N185": 1.701}, "bond_angles_degrees": [83.5, 97.5, 102.4, 115.1, 120.4, 122.8]}, {"atom": "Si211", "bonds_angstrom": {"H284": 1.567, "O234": 1.62, "O282": 1.621, "N189": 1.71}, "bond_angles_degrees": [95.7, 97.3, 100.1, 109.3, 119.0, 126.4]}, {"atom": "N185", "bonds_angstrom": {"Si205": 1.701, "Si195": 1.768, "Si172": 1.796}, "bond_angles_degrees": [107.1, 111.1, 121.7]}], "end": [{"atom": "H284", "bonds_angstrom": {"N189": 1.039}}, {"atom": "Si205", "bonds_angstrom": {"O273": 1.597, "N186": 1.747, "N185": 1.768, "Si211": 2.371}, "bond_angles_degrees": [86.8, 106.0, 107.9, 112.9, 116.4, 122.2]}, {"atom": "Si211", "bonds_angstrom": {"O234": 1.618, "O282": 1.644, "N189": 1.914, "Si205": 2.371}, "bond_angles_degrees": [81.7, 99.9, 108.3, 108.6, 121.5, 132.8]}, {"atom": "N185", "bonds_angstrom": {"Si195": 1.732, "Si205": 1.768, "Si172": 1.8}, "bond_angles_degrees": [100.4, 111.1, 127.2]}]}, "near_atoms_in_HSE06_angstrom": {"start": {"H284": [-0.48, 0.19, 1.38], "N189": [1.07, -0.65, -0.34], "Si211": [0.08, -1.21, 0.93], "Si205": [-1.16, 1.33, 0.42], "Si195": [1.59, 0.99, 0.07], "N185": [0.19, 1.97, -0.39], "N186": [-2.12, 0.29, -0.51], "O282": [-1.31, -1.97, 0.58], "Si171": [1.02, -0.73, -2.14], "O238": [1.82, 0.96, 1.63], "Si210": [-2.7, -1.14, 0.26], "O234": [0.57, -1.66, 2.41], "O273": [-1.64, 1.95, 1.8], "Si179": [-1.96, 0.1, -2.25], "C153": [-0.68, -1.22, -2.75], "Si172": [0.17, 2.28, -2.16], "C156": [1.43, 1.02, -2.81], "O255": [2.96, 1.48, -0.62], "C165": [-1.53, 1.84, -2.8], "O226": [-3.46, -0.66, 1.57], "Si190": [1.83, 1.42, 3.17], "O231": [0.74, 0.44, 3.88], "Si218": [0.08, -1.05, 3.88], "H182": [0.17, -4.19, 0.09], "O246": [-1.54, -1.26, 3.91], "Si209": [-1.64, 2.92, 3.11], "O251": [-3.06, 3.25, -0.58], "C151": [0.62, 4.04, -2.69]}, "top, those over 0.1 Å from the start": {"H284": [0.0, 0.0, 0.0], "Si211": [0.0, -1.17, 1.0], "Si205": [-1.08, 1.16, 0.49], "O273": [-1.49, 1.74, 1.92]}, "end, those over 0.1 Å from the start": {"H284": [0.0, -0.31, -0.72], "N189": [0.94, -0.64, -0.41], "Si211": [-0.13, -1.02, 1.13], "Si205": [-1.04, 1.1, 0.6], "O282": [-1.37, -1.99, 0.68], "Si171": [1.08, -0.76, -2.29], "O238": [1.89, 0.87, 1.64], "O273": [-1.6, 1.88, 1.88]}}, "other_routes_in_r²SCAN": ["Its top lies 0.16 eV over the given one's."], "run_times": ["r²SCAN relaxation in our DFT code (283 atoms): 42 s on 16 vCPUs (AMD EPYC).", "r²SCAN single point with a search for lower states in our DFT code, 4 runs (283 atoms): 96 to 133 s each on 16 vCPUs (AMD EPYC).", "sketches of the reaction's routes from a model of springs: 5 s on 2 vCPUs (AMD EPYC).", "searches for saddles and their ends with a learned potential, and not DFT (283 atoms): 18 s on one shared H100.", "r²SCAN single point in our DFT code, 3 runs (283 atoms): 62 to 90 s each on 16 vCPUs (Intel Xeon, Intel Xeon 6975P-C).", "r²SCAN relaxation of a reaction's end in our DFT code, 8 runs (283 atoms): 40 to 204 s each on 16 vCPUs (AMD EPYC, AMD EPYC 9755, Intel Xeon).", "r²SCAN elastic band in our DFT code, 3 runs (283 atoms): 502 to 1,166 s each on 16 vCPUs (AMD EPYC, Intel Xeon).", "HSE06 relaxation in our DFT code (283 atoms): 272 s on 16 vCPUs (AMD EPYC).", "HSE06 single point with a search for lower states in our DFT code (283 atoms): 34 s on one H100.", "HSE06 relaxation of a reaction's end in our DFT code, 2 runs (283 atoms): 188 to 530 s each on 16 vCPUs (AMD EPYC, AMD EPYC 9755).", "HSE06 elastic band in our DFT code (283 atoms): 2,176 s on 32 vCPUs (Intel Xeon).", "HSE06 single point with a search for lower states in our DFT code, 3 runs (283 atoms): 526 to 859 s each on 32 vCPUs (AMD EPYC, Intel Xeon).", "HISS single point with a search for lower states in our DFT code, 3 runs (283 atoms): 521 to 1,247 s each on 32 vCPUs (AMD EPYC, Intel Xeon).", "HISS single point with a search for lower states in our DFT code (283 atoms): 56 s on one H200.", "r²SCAN displacements of hydrogen in our DFT code, 3 runs (283 atoms): 179 to 391 s each on 16 vCPUs (Intel Xeon)."]}